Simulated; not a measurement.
{"formula": "SmPt2Ge2", "space_group": "P4/nmm", "property": "relaxed structure and formation energy", "method": {"name": "r²SCAN", "program": "our DFT code", "known_error": "On compounds of trivalent lanthanides with 4f in the core in our tests, it missed measured volumes by 1.5% and five formation enthalpies by 0.1 eV per atom on average. Its competing phases and elements may have used one too. Put on one zero, their energies agreed within 0.13 meV per atom in nine of ten, but about one magnetic run in fifty ended in another state."}, "notes": ["A learned potential took the relaxation's first steps, and DFT finished it. No distortion of lower symmetry was looked for, except any that an order of spins or orbitals brings, so the crystal may be unstable against one.", "The values with spin–orbit coupling rest on a further run, with no atom moved. All the others leave it out. In our tests on six compounds, our DFT code and VASP differed by 0.01 eV per atom on average in the coupling's effect on the formation energy. The coupling's change in the states at the Fermi level is from a coarse mesh of k-points, which in our tests left it up to 0.06 per eV per atom off.", "The hull is built from a list of measured and predicted phases of these elements, in the same method. Most of those were relaxed by a learned potential and then loosely by DFT, which in a few left the potential's cell as it was.", "The states at the Fermi level are averaged over about 0.1 eV.", "A label such as Pt1 counts that element's sites, in the structure's order.", "The formation energy is relative to rhombohedral Sm, fcc Pt and diamond Ge.", "A real form can lie above another if it is made at high pressure or temperature. DFT can also misrank two forms, as r²SCAN puts rutile above anatase, and hcp Co above bcc.", "Sm is calculated as trivalent, with its 4f electrons held in the core, so their moment and levels are left out. Its PAW file is pslibrary's, regenerated with an added f projector that was set by agreement with VASP.", "Holding 4f in the core leaves false steps in formation energy from one lanthanide to the next. The energy above the hull mostly cancels these steps. A frozen 4f shell overstates the lanthanides' contraction. In our r²SCAN tests against measured cells, insulators' volumes were typically 2% too large with Pr or Nd and 1 to 2% too small with Dy to Tm, against 0.5% too large with Y, La or Lu.", "Its values with spin–orbit coupling are our DFT code's without it, plus the changes that VASP finds in r²SCAN, since our DFT code can't add it with our PAW files that hold 4f electrons in the core."], "values": {"formation_energy_eV_per_atom": -0.984, "energy_above_hull_meV_per_atom": 13, "band_gap_eV": 0.0, "states_at_fermi_level_per_eV_per_atom": 0.49, "unenhanced_sommerfeld_coefficient_mJ_per_K2_per_mol_of_atoms": 1.15, "density_g_per_cm3": 12.17, "volume_Å3_per_atom": 18.72, "magnetic_order_without_4f_moments": "none", "formation_energy_with_spin_orbit_eV_per_atom": -0.958, "band_gap_with_spin_orbit_eV": 0.0, "states_at_fermi_level_with_spin_orbit_per_eV_per_atom": 0.49, "dimensions_of_bonding": 3, "is_polar": false, "nearest_neighbours_Å": {"Pt–Ge": 2.44, "Sm–Ge": 3.27}, "neighbours": {"Sm": "8 Ge (4 at 3.27 and 4 at 3.30 Å) and 8 Pt (4 at 3.31 and 4 at 3.32 Å) [1 more Ge at 3.81 Å]", "Pt1": "4 Ge at 2.53 Å, 4 Pt at 3.07 Å and 4 Sm at 3.32 Å", "Pt2": "5 Ge (1 at 2.44 and 4 at 2.49 Å) and 4 Sm at 3.31 Å", "Ge1": "4 Pt at 2.49 Å, 4 Ge at 3.07 Å and 4 Sm at 3.27 Å", "Ge2": "5 Pt (1 at 2.44 and 4 at 2.53 Å) and 4 Sm at 3.30 Å [1 more Sm at 3.81 Å]"}, "lowest_mixture_of_other_formulas": [{"formula": "Sm3Pt4Ge6", "space_group": "Pnma", "share_of_atoms": 0.52, "formation_energy_eV_per_atom": -0.986, "structure_is_from": "the Materials Project"}, {"formula": "SmPt3Ge2", "space_group": "C2/m", "share_of_atoms": 0.48, "formation_energy_eV_per_atom": -0.912, "structure_is_from": "Alexandria"}], "energy_above_that_mixture_meV_per_atom": -34}, "structure": {"origin_choice": 2, "cell": {"a": 4.344, "c": 9.919}, "sites": [["Sm", "2c", 0.25, 0.25, 0.2532], ["Pt", "2a", 0.75, 0.25, 0], ["Pt", "2c", 0.25, 0.25, 0.6228], ["Ge", "2b", 0.75, 0.25, 0.5], ["Ge", "2c", 0.25, 0.25, 0.8692]], "relaxed_in": "r²SCAN", "before_relaxation": {"source": "a calculated one from the Materials Project", "space_group": "P4/nmm", "origin_choice": 2, "cell": {"a": 4.34, "c": 9.952}, "sites": [["Sm", "2c", 0.25, 0.25, 0.2531], ["Pt", "2a", 0.75, 0.25, 0], ["Pt", "2c", 0.25, 0.25, 0.624], ["Ge", "2b", 0.75, 0.25, 0.5], ["Ge", "2c", 0.25, 0.25, 0.8695]]}}, "notes_on_the_results": {"notes": ["The crystal lies 13 meV per atom above another structure of this formula, one built by analogy with a form of LaPt₂Ge₂, in space group P2_1/c. That structure has a formation energy of −0.997 eV per atom and 18.8 Å³ per atom, and is listed with 20 atoms in its primitive cell. On its own mesh of k-points, that structure's gap is zero in r²SCAN.", "The relaxed crystal is itself among the listed phases, one from the Materials Project, and the Materials Project or the COD lists a sample in its space group.", "No lower state came from starting with parallel or opposed spins."]}, "run_times": {"relaxation_and_ground_state": ["The learned potential PET-OMat, first guess at the structure, which DFT may not use (10 atoms): 8 s on 4 vCPUs (AMD EPYC).", "Our DFT code, r²SCAN single point, 9 runs (10 atoms): from 10 s (192 k-points, light settings) to 37 s (192 k-points, spin-polarised, light settings) on 4 vCPUs, summing to 2.8 min.", "Our DFT code, r²SCAN single point, 3 runs (20 atoms, spin-polarised, light settings): from 15 s (98 k-points) to 20 s (96 k-points) on 16 vCPUs (AMD EPYC), summing to 50 s.", "Our DFT code, r²SCAN relaxation (10 atoms, 196 k-points, 7 steps): 31 s on 4 vCPUs (Intel Xeon).", "Our DFT code, r²SCAN single point with band energies (10 atoms, 256 k-points, bands at 126 k-points): 10 s on 16 vCPUs (AMD EPYC)."]}}